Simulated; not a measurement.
{"formula": "RbLaTeSe", "space_group": "R3m", "property": "spin–orbit splittings at the band edges", "method": {"name": "r²SCAN with spin–orbit coupling", "program": "dft", "known_error": "In our tests on 11 semiconductors with no atom heavier than tellurium, r²SCAN's split-off energies were typically 5% under the measured ones (in Carrier and Wei, arXiv:cond-mat/0403409), while its gaps are usually too narrow, and its spin splittings have had only one test against measurement (Sakano et al., arXiv:1205.3005)."}, "notes": ["The bands, and so the gap, were made self-consistent with spin–orbit coupling, with no atom moved.", "Coordinates of k are in the reciprocal axes of the conventional cell.", "The remaining notes are on the crystal's structure and ground state.", "The gap in r²SCAN+rVV10 is typically 20 to 30% too narrow, by our tests.", "With spin–orbit coupling a gap in r²SCAN+rVV10 is usually too narrow, so it needn't be nearer the real one than the gap without."], "caution": "Some of these results are doubtful; see the notes after them.", "structure": {"cell": {"a": 4.567, "c": 24.503}, "sites": [["Rb", "3a", 0, 0, 0], ["La", "3a", 0, 0, 0.4903], ["Te", "3a", 0, 0, 0.2328], ["Se", "3a", 0, 0, 0.7613]], "relaxed_in": "r²SCAN+rVV10", "starting_structure": "a calculated one from the Open Quantum Materials Database"}, "values": {"r²SCAN_gap_without_the_coupling_eV": 2.1, "r²SCAN_gap_with_the_coupling_eV": 1.88, "valence_top_at": "Γ", "conduction_bottom_at": "zone-boundary point k = (0, 0.5, 1)", "valence_spin_splitting_meV": 0, "valence_spin_splitting_coefficient_α_eV_Å": "under 0.05", "conduction_spin_splitting_meV": 0, "conduction_spin_splitting_coefficient_α_eV_Å": 0.05}, "ground_state": {"method": "r²SCAN+rVV10", "program": "dft", "energy_above_hull_meV_per_atom": 11, "magnetic_order": "none"}, "notes_on_the_results": {"notes": ["Without the coupling, the valence edge at Γ has three levels within 434 meV. With it, the second pair of levels there lies 258 meV lower than the first, and the third 876 meV lower. The closest fit to one threefold level has a split-off energy of 641 meV. That doesn't count as a value, since levels so far apart may be unrelated, and fit by chance.", "Without the coupling, the conduction edge isn't a threefold level that lies clear of the other bands, so it gets no split-off energy.", "Spins at the valence edge: the band's two branches lie within 1 meV of each other. Near Γ they have no splitting that is linear in k, or one with a coefficient under 0.05 eV Å.", "Spins at the conduction edge: the band's two branches lie within 1 meV of each other. Near the zone-boundary point k = (0, 0.5, 1) they part by 2αk, with a linear coefficient α of 0.05 eV Å along [1 0 0], under 0.05 along [1 2 0], and next to nothing at right angles to both. The spins mix Rashba's pattern with Dresselhaus's. Their component along any one axis makes up at most 88% of their squared length, with each direction of k weighted by its splitting squared. The points that are equivalent to it, or nearly, have other axes, and over them all the share is 50%. Rashba's pattern makes up 17% of the spins' squared length, with the same weights."]}, "run_times": {"this_property": ["r²SCAN single point, 2 runs (4 atoms): 7 s (64 k-points) and 8 s (256 k-points) on 4 vCPUs (Intel Xeon).", "r²SCAN single point with band energies, 2 runs (4 atoms, 64 k-points): 7 s (bands at 48 k-points) and 10 s (bands at 13 k-points) on 4 vCPUs (Intel Xeon).", "r²SCAN+SOC single point with band energies (4 atoms, 64 k-points, with a search for the band edges over many further k-points): 18 s on 16 vCPUs (Intel Xeon).", "Together these used 6.9 vCPU-minutes."]}}